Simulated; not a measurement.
{"formula": "KZnP", "space_group": "P6_3/mmc", "property": "band gap under pressure", "method": {"name": "r²SCAN, from cells of slightly less and more volume with the shape and atoms relaxed, at 0 K", "program": "dft", "known_error": "In our tests of r²SCAN on nine mostly stiff crystals without moments, the gap's dE/d ln V was on average 1.0 eV from the measured one and its dE/dP 7 meV per GPa, though a soft crystal's error per GPa can be many times that."}, "notes": ["The remaining notes are on the crystal's structure and ground state.", "The gap in r²SCAN is typically 20 to 30% too narrow, by our tests."], "caution": "Some of these results are doubtful; see the notes after them.", "values": {"gap_slope_with_pressure_meV_per_GPa": null, "gap_slope_with_log_volume_eV": null, "least_direct_gap_slope_with_log_volume_eV": -4.02, "hydrostatic_bulk_modulus_GPa": 37.2}, "structure": {"cell": {"a": 4.061, "c": 10.148}, "sites": [["K", "2a", 0, 0, 0], ["Zn", "2c", "1/3", "2/3", 0.25], ["P", "2d", "1/3", "2/3", 0.75]], "relaxed_in": "r²SCAN", "starting_structure": "a measured one from the Crystallography Open Database"}, "ground_state": {"method": "r²SCAN", "program": "dft", "energy_above_hull_meV_per_atom": 0, "band_gap_eV": 1.35, "magnetic_order": "none"}, "notes_on_the_results": {"notes": ["With 2% less and more volume (steps of 0.02 in ln V), and the shape and atoms relaxed, the pressure changes by +0.78 and −0.71 GPa, which is a bulk modulus of 37.2 GPa. Each 1% of volume changes a by 0.20% and c by 0.61%.", "The r²SCAN gap changes by +37 meV when squeezed and by −80 meV when stretched. Those make no single slope, as the bottom of the conduction bands moves to another k-point when squeezed. The squeezed side alone gives a dE/d ln V of −1.84 eV and the stretched side −3.99, and neither counts as a result.", "The least direct gap changes by +81 meV when squeezed and by −80 meV when stretched, so its dE/d ln V is −4.02 eV and its dE/dP is 108.0 meV per GPa."]}, "run_times": {"this_property": ["r²SCAN relaxation in a fixed cell, 5 runs (6 atoms, 324 k-points, 1 step): 11 s each on 4 vCPUs (AMD EPYC), summing to 55 s.", "r²SCAN single point with band energies, 3 runs (6 atoms, 108 k-points, bands at 40 k-points): 8 to 11 s each on 4 vCPUs (AMD EPYC), summing to 29 s.", "Together these used 5.6 vCPU-minutes."]}}